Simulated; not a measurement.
{"formula": "Li2HfTiIr2Ge2", "space_group": "P-4m2", "property": "spin–orbit splittings at the band edges", "method": {"name": "r²SCAN with spin–orbit coupling", "program": "dft", "known_error": "In our tests on 11 semiconductors with no atom heavier than tellurium, r²SCAN's split-off energies were typically 5% under the measured ones (in Carrier and Wei, arXiv:cond-mat/0403409), while its gaps are usually too narrow, and its spin splittings have had only one test against measurement (Sakano et al., arXiv:1205.3005)."}, "notes": ["The bands, and so the gap, were made self-consistent with spin–orbit coupling, with no atom moved.", "Coordinates of k are in the reciprocal axes of the conventional cell.", "The remaining notes are on the crystal's structure and ground state.", "In an intermetallic compound, boride, carbide or silicide of a transition metal, the gap in r²SCAN can be too wide as well as too narrow."], "structure": {"cell": {"a": 4.33, "c": 6.148}, "sites": [["Li", "2g", 0, 0.5, 0.2654], ["Hf", "1a", 0, 0, 0], ["Ti", "1c", 0.5, 0.5, 0.5], ["Ir", "2g", 0, 0.5, 0.7414], ["Ge", "1b", 0.5, 0.5, 0], ["Ge", "1d", 0, 0, 0.5]], "relaxed_in": "r²SCAN", "starting_structure": "a calculated one from the Open Quantum Materials Database"}, "values": {"r²SCAN_gap_without_the_coupling_eV": 1.24, "r²SCAN_gap_with_the_coupling_eV": 1.24, "valence_top_at": "near k = (0.48, 0, 0.5)", "conduction_bottom_at": "M", "valence_spin_splitting_meV": 10, "valence_spin_splitting_coefficient_α_eV_Å": 0.16, "conduction_spin_splitting_meV": 0, "conduction_spin_splitting_coefficient_α_eV_Å": "under 0.05"}, "ground_state": {"method": "r²SCAN", "program": "dft", "energy_above_hull_meV_per_atom": 4, "magnetic_order": "none"}, "notes_on_the_results": {"notes": ["Without the coupling, neither edge is a threefold level that lies clear of the other bands, so no split-off energy is given.", "Spins at the valence edge: the band's two branches lie 9.8 meV apart. The edge lies 0.030 Å⁻¹ from R, where time reversal makes them meet, and 1.6 meV higher than the band there. Near R they part by 2αk, with a linear coefficient α of 0.16 eV Å along [1 0 0] and next to nothing across it. The spins keep mostly to one axis, along [0 1 0]. Their component along it makes up 97% of their squared length, with each direction of k weighted by its splitting squared. The points that are equivalent to it, or nearly, have other axes, and over them all the share is 50%. Rashba's pattern makes up 33% of the spins' squared length, with the same weights.", "Spins at the conduction edge: the band's two branches lie within 1 meV of each other. Near M they have no splitting that is linear in k, or one with a coefficient under 0.05 eV Å. The fit gives about 0.021, which is too small to be resolved here."]}, "run_times": {"this_property": ["r²SCAN+SOC single point with band energies (8 atoms, 72 k-points, with a search for the band edges over many further k-points): 19 s on 16 vCPUs (Intel Xeon)."]}}